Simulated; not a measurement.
{"formula": "RbBa2Mn2F11", "space_group": "I4/mmm", "property": "effective masses", "method": {"name": "r²SCAN+U without spin–orbit coupling or phonons, as the bare bands' conductivity masses, averaged over each edge's carriers at 300 K", "program": "The DFT code and BoltzTraP2 26.3.1"}, "notes": ["A carrier's mass is the harmonic mean over directions.", "The distance to the next band is the least at one k-point, among the states within 0.1 eV of the edge.", "The moments are held in their order, which a real crystal may have lost at 300 K. Another order, even of nearly the same energy, can halve or double a heavy mass.", "Values are capped at 50 mₑ. A heavier mass is only rough, and the interpolation's noise can make it far too light.", "These masses can depend strongly on the U, and with the same U two codes differed by a quarter in one of our tests. Real carriers in such a crystal may hop as small polarons, which are left out.", "The remaining notes are on the crystal's structure and ground state.", "In our tests on five chlorides and bromides, the gap in r²SCAN with a U was up to 1.5 eV too narrow. We have tested no fluoride, whose gap may be several eV too narrow.", "r²SCAN+U can choose the wrong magnetic order, or give one to a crystal that really has none."], "caution": "Some of these results are doubtful; see the notes after them.", "values": {"electron_mass_mₑ": 6.1, "electron_masses_by_direction_mₑ": {"in the ab plane": 4.0, "along c": "over 50"}, "electron_density_of_states_mass_mₑ": 7.1, "effective_density_of_conduction_states_at_300_K_per_cm3": 4.7e+20, "distance_to_the_next_conduction_band_of_its_spin_eV": 0.0, "hole_mass_mₑ": 20, "hole_masses_by_direction_mₑ": {"in the ab plane": 13, "along c": "over 50"}, "hole_density_of_states_mass_mₑ": 11, "effective_density_of_valence_states_at_300_K_per_cm3": 8.8e+20, "distance_to_the_next_valence_band_of_its_spin_eV": 0.0}, "structure": {"cell": {"a": 5.722, "c": 16.478}, "sites": [["Rb", "2a", 0, 0, 0], ["Ba", "4d", 0, 0.5, 0.25], ["Mn", "4e", 0, 0, 0.3795], ["F", "2b", 0, 0, 0.5], ["F", "4e", 0, 0, 0.2495], ["F", "16m", 0.2298, 0.2298, 0.3683]], "relaxed_in": "r²SCAN+U (U = 1.7 eV on Mn)", "starting_structure": "a calculated one, made by putting other elements into a structure from the Materials Project or the Crystallography Open Database and relaxing it with the learned potential PET-OMat"}, "ground_state": {"method": "r²SCAN+U", "program": "dft", "energy_above_hull_meV_per_atom": 17, "magnetic_order": "antiferromagnetic"}, "notes_on_the_results": {"notes": ["Electrons: 4.05 mₑ in the ab plane and over 100000 along c, with a harmonic mean of 6.07. Their density-of-states mass, with all bands and valleys, is 7.05 mₑ. Two bands of one spin meet at the edge, to within 5 meV.", "Holes: 13.4 mₑ in the ab plane and 1000 along c, with a harmonic mean of 19.9. Their density-of-states mass, with all bands and valleys, is 10.7 mₑ. At the edge's own wavevector, the next band of its spin lies 0.33 eV lower. Among the states within 0.1 eV of the edge, that vertical distance falls to zero.", "The gap of these bands, 1.83 eV, is well under HSE06's, 3.66, but HSE06 can overstate the gaps of such compounds, so either may be the nearer.", "The magnetic cell is twice as large as the crystal's primitive cell. That folds the bands, so the next band can be the same one, brought from another wavevector."], "on_the_method": {"known_error": "We have no test on magnets or on bands as narrow as its electrons' and holes', whose masses depend strongly on the functional and the U, and whose real carriers often hop as small polarons."}}, "run_times": {"this_property": ["r²SCAN+U single point with band energies, 6 runs (32 atoms, 100 k-points, spin-polarised): from 29 s (bands at 1 k-point) to 3.9 min (bands at 320 k-points) on 16 vCPUs (Intel Xeon), summing to 11 min.", "BoltzTraP2, band interpolation and Boltzmann transport (32 atoms, 8 bands, 83 irreducible k-points): 3 s on 4 vCPUs (AMD EPYC).", "Together these used 2.9 vCPU-hours."]}}